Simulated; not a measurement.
{"formula": "TiIrPdGa", "space_group": "I-4m2", "property": "Bader charges", "method": {"name": "r²SCAN, with Bader's analysis of the density", "program": "our DFT code", "known_error": "In our tests on over 100 crystals, our DFT code's and VASP's mean charges of an element differed by 0.01 e in the median, and by about 0.3 e at most, in perchlorates, where our DFT code's match a calculation with all the electrons."}, "notes": ["A Bader charge is not an oxidation state: in a salt it's usually smaller, and in an alloy it also counts how the atoms share the space.", "Our own script averages the atoms' charges, and gives any maximum of the density on a bond between two like atoms of a non-metal or metalloid to those atoms.", "Electrons between the atoms, as in an electride, count as an atom's unless the density has a maximum there.", "The values leave out spin–orbit coupling."], "structure": {"cell": {"a": 3.993, "c": 7.269}, "sites": [["Ti", "2a", 0, 0, 0], ["Ir", "2c", 0, 0.5, 0.25], ["Pd", "2d", 0, 0.5, 0.75], ["Ga", "2b", 0, 0, 0.5]], "relaxed_in": "r²SCAN", "starting_structure": "a calculated one from the Alexandria database"}, "values": {"mean_charges_e": {"Ti": 1.53, "Ir": -1.3, "Pd": -0.63, "Ga": 0.4}, "mean_basin_volumes_Å3": {"Ti": 9.1, "Ir": 20.3, "Pd": 16.4, "Ga": 12.2}}, "ground_state": {"method": "r²SCAN", "program": "our DFT code", "energy_above_hull_meV_per_atom": 21, "magnetic_order": "none"}, "run_times": {"this_property": ["Our DFT code, r²SCAN single point with Bader charges (4 atoms, 3,888 k-points): 34 s on 4 vCPUs (AMD EPYC)."]}}